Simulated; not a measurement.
{"material": "amorphous Sc₀.₉Ta₀.₁O₁.₃₇N₀.₁₅ on monolayer WSe₂", "family": "amorphous insulators on monolayer channels", "design": {"channel": "WSe2", "host": "Sc", "guest": "Ta", "share": 0.1, "nitrogen": 0.1}, "what": "one periodic stack of amorphous Sc₀.₉Ta₀.₁O₁.₃₇N₀.₁₅ and monolayer WSe₂, with two interfaces", "formula": "Sc45Ta5W12H8N8O72Se24", "method": "A stack is periodic, with one perfect trigonal prismatic sheet of 12 formula units between the two faces of a film of the insulator. The film was melted and quenched alone by the learned potential PET-MAD, with every mass set to 25 u, and four hydrogens on each face, which extra anions balance (two H₂O in an oxide). Restraints kept it within 21 Å, the anions apart, and each hydrogen on an anion near its face. That potential, with D3's dispersion, laid the sheet on the film and set the stack's height. Then r²SCAN+rVV10 relaxed its atoms for up to about eight steps at Γ, and r²SCAN at one other k-point lined up the sheet and the film's middle by the potentials at their atoms. The insulator's edges are medians over 6 cells of the glass alone, which PET-MAD quenched and r²SCAN relaxed. They are from PBE0 with 1/ε∞ of exact exchange, in one snapshot of PET-MAD's zero-point and 300 K vibrations. The sheet is cut from the 2H crystal, as r²SCAN+rVV10 relaxes that. Its edges are the free sheet's in HSE06, each moved as spin–orbit coupling moves r²SCAN's. The code is our DFT code, but for the crystal, the spin–orbit shifts and the glass's ε∞, which are VASP's.", "check_against_measurements": {"summary": "This method failed its check, against 20 barriers for holes by photoemission on MoS₂ and WS₂ of one or more layers. A change of insulator was 1.31 eV off (root mean square), where 0.5 was allowed and predicting no change gives 1.28. The values were 1.0 eV off, and the worst, one each of TiO₂ and ZnO, 2.5 eV. Three changes of channel on silica were 0.95 eV off, against 0.57. Six conduction edges by internal photoemission were from 0.4 eV too low to 1.4 eV too high. These figures are from before hydrogen was tethered to the anions in the melt. The channel's gap, which the barrier for electrons subtracts, is unchecked, as are the density, the permittivity and the bonds.", "properties": {}}, "caveats": ["The barriers rest on the dipoles of the film's faces, which the potential and the assumed amount of hydrogen set, and the standard errors leave that out. The potential feels no long-range field, and nothing keeps a film unpolarised. So a stack's barriers are for the film's middle, between faces whose own can differ by 2 eV. An insulator that is grown on a sheet may meet it quite differently, and its screening of the sheet's gap isn't included.", "A stack has a gap if r²SCAN gives it over 0.3 eV at its one k-point. The others are averaged in, and the mean is unsound if they are the majority.", "By our own rule, a cell is partly crystallised if its cations' strongest Bragg peak is over half a perfect crystal's. Glassy ones have 0.15 to 0.4 of it, and some lie between.", "The hybrid's gaps of these glasses can miss those of real films by about 2 eV either way. Silica's is 9.9 eV against a measured 8.9 (Afanas'ev and Stesmans, 2000).", "The quick quench leaves defects in some films, such as molecules of water, or silicon with under four anions."], "this_stack": {"electron_barrier_ev": 0.904, "hole_barrier_ev": 2.17, "r2scan_gap_at_one_k_point_ev": 2.252}, "mean_of_all_stacks": {"electron_barrier_ev": 1.68, "hole_barrier_ev": 1.401, "percent_with_a_gap": 100.0}, "partly_crystallised": false, "strongest_bragg_peak_of_the_cations": 0.317, "closest_pair_across_without_hydrogen": {"atoms": "Se–O", "angstrom": 2.89}, "hydrogens_on_no_anion": 0, "oxygens_with_two_or_more_hydrogens": 0, "quench_ps": 15.0, "structure_from_learned_potential": {"lattice_angstrom": [[11.424, 0.0, 0.0], [-5.712, 9.894, 0.0], [0.0, 0.0, 22.685]], "sites_fractional": [["W", 0.1883, 0.652, 0.0663], ["Se", 0.8571, 0.3171, 0.9915], ["Se", 0.8532, 0.317, 0.1389], ["W", 0.3555, 0.9846, 0.0652], ["Se", 0.0233, 0.6518, 0.9916], ["Se", 0.0197, 0.6495, 0.1393], ["W", 0.1878, 0.1501, 0.0664], ["Se", 0.8573, 0.8196, 0.9907], ["Se", 0.8528, 0.8155, 0.1384], ["W", 0.3544, 0.4845, 0.0646], ["Se", 0.021, 0.1499, 0.994], ["Se", 0.0202, 0.1495, 0.1391], ["W", 0.5222, 0.8188, 0.0638], ["Se", 0.1872, 0.4856, 0.9934], ["Se", 0.1888, 0.4844, 0.1392], ["W", 0.5218, 0.3167, 0.0636], ["Se", 0.1875, 0.9842, 0.9932], ["Se", 0.1884, 0.9833, 0.1395], ["W", 0.6909, 0.6514, 0.0626], ["Se", 0.3521, 0.3164, 0.9917], ["Se", 0.3568, 0.3186, 0.1376], ["W", 0.8534, 0.9826, 0.0655], ["Se", 0.5208, 0.6505, 0.9904], ["Se", 0.5257, 0.6514, 0.1348], ["W", 0.6881, 0.1508, 0.0646], ["Se", 0.3533, 0.8169, 0.9918], ["Se", 0.3571, 0.8194, 0.1383], ["W", 0.8563, 0.4836, 0.0642], ["Se", 0.521, 0.1496, 0.9906], ["Se", 0.5222, 0.1521, 0.1381], ["W", 0.0206, 0.8167, 0.0657], ["Se", 0.6893, 0.4829, 0.99], ["Se", 0.6901, 0.4844, 0.1355], ["W", 0.021, 0.3176, 0.0663], ["Se", 0.6894, 0.9851, 0.9909], ["Se", 0.6866, 0.9837, 0.1382], ["O", 0.8257, 0.1592, 0.7522], ["Sc", 0.1072, 0.5656, 0.6898], ["Sc", 0.1554, 0.4423, 0.3098], ["O", 0.4241, 0.2553, 0.8136], ["Sc", 0.5023, 0.1014, 0.3329], ["Sc", 0.0935, 0.7518, 0.4479], ["Sc", 0.2393, 0.9562, 0.5846], ["Sc", 0.2915, 0.4335, 0.6736], ["Sc", 0.3283, 0.2588, 0.3366], ["Sc", 0.4542, 0.9905, 0.6766], ["O", 0.7001, 0.1139, 0.625], ["O", 0.8576, 0.9257, 0.3124], ["O", 0.3583, 0.1262, 0.3949], ["O", 0.8168, 0.4349, 0.2829], ["O", 0.5001, 0.3927, 0.5637], ["O", 0.57, 0.4944, 0.2479], ["O", 0.3239, 0.2906, 0.7158], ["O", 0.2109, 0.468, 0.3958], ["Sc", 0.4245, 0.9149, 0.4803], ["O", 0.1552, 0.3857, 0.5041], ["O", 0.8079, 0.4186, 0.5759], ["O", 0.2584, 0.8425, 0.6478], ["O", 0.0783, 0.9625, 0.6145], ["O", 0.0057, 0.7753, 0.2833], ["Sc", 0.9263, 0.0399, 0.7599], ["O", 0.3394, 0.9297, 0.3022], ["N", 0.1511, 0.6968, 0.7637], ["N", 0.8517, 0.1193, 0.3814], ["O", 0.7819, 0.6449, 0.6139], ["O", 0.5443, 0.9826, 0.405], ["O", 0.9958, 0.2483, 0.2807], ["O", 0.7046, 0.4746, 0.4601], ["O", 0.2794, 0.5464, 0.8134], ["Ta", 0.0387, 0.1184, 0.5927], ["Sc", 0.8601, 0.4493, 0.4235], ["Sc", 0.6853, 0.907, 0.3713], ["Sc", 0.9935, 0.5986, 0.3014], ["O", 0.2509, 0.9274, 0.4954], ["O", 0.3279, 0.6289, 0.6901], ["O", 0.9207, 0.7416, 0.8412], ["O", 0.961, 0.6973, 0.6967], ["N", 0.522, 0.8835, 0.7253], ["Sc", 0.4239, 0.0732, 0.8254], ["O", 0.5824, 0.8919, 0.2986], ["Sc", 0.3719, 0.7789, 0.3222], ["Sc", 0.3447, 0.7011, 0.6008], ["O", 0.2777, 0.7483, 0.413], ["O", 0.4974, 0.4075, 0.3825], ["O", 0.3749, 0.724, 0.509], ["Ta", 0.3077, 0.3734, 0.533], ["Sc", 0.0342, 0.3014, 0.4292], ["O", 0.4117, 0.1126, 0.6101], ["O", 0.3253, 0.243, 0.4848], ["Sc", 0.7782, 0.5028, 0.6733], ["O", 0.9915, 0.5675, 0.49], ["Sc", 0.8208, 0.2624, 0.3104], ["O", 0.121, 0.1871, 0.3934], ["O", 0.0884, 0.1923, 0.7966], ["Sc", 0.4944, 0.5747, 0.3069], ["O", 0.0546, 0.9604, 0.7418], ["Sc", 0.6372, 0.991, 0.7978], ["N", 0.4158, 0.6705, 0.2543], ["O", 0.8816, 0.3039, 0.4751], ["Ta", 0.6603, 0.9501, 0.5846], ["Sc", 0.9036, 0.8261, 0.6607], ["N", 0.7373, 0.4889, 0.7656], ["O", 0.1357, 0.5709, 0.6013], ["O", 0.6789, 0.977, 0.5032], ["Sc", 0.4307, 0.2901, 0.6439], ["O", 0.9464, 0.6348, 0.3833], ["O", 0.9642, 0.7804, 0.5022], ["Ta", 0.9867, 0.1064, 0.3281], ["O", 0.5697, 0.1638, 0.4986], ["O", 0.1482, 0.099, 0.2947], ["Sc", 0.9127, 0.2451, 0.6748], ["O", 0.9778, 0.4081, 0.3646], ["Sc", 0.6331, 0.239, 0.5847], ["O", 0.1041, 0.3866, 0.7089], ["Sc", 0.946, 0.6053, 0.7916], ["O", 0.4459, 0.9004, 0.8373], ["Sc", 0.9932, 0.4278, 0.5489], ["O", 0.8952, 0.4151, 0.692], ["Sc", 0.1543, 0.8569, 0.7232], ["O", 0.6503, 0.1299, 0.2793], ["O", 0.3614, 0.5262, 0.5878], ["O", 0.9388, 0.4301, 0.8158], ["O", 0.345, 0.0226, 0.741], ["O", 0.5612, 0.6232, 0.7918], ["O", 0.31, 0.41, 0.2987], ["O", 0.6949, 0.6168, 0.341], ["O", 0.8259, 0.9344, 0.5855], ["O", 0.9642, 0.0925, 0.6719], ["O", 0.6941, 0.6752, 0.5147], ["O", 0.969, 0.2445, 0.5871], ["O", 0.6217, 0.1588, 0.8114], ["O", 0.1752, 0.6197, 0.2931], ["Sc", 0.1713, 0.9393, 0.3079], ["Sc", 0.5773, 0.5893, 0.5924], ["Sc", 0.8812, 0.7731, 0.3522], ["O", 0.0854, 0.9036, 0.3914], ["Sc", 0.8235, 0.5914, 0.5313], ["Sc", 0.2301, 0.1449, 0.7777], ["Sc", 0.084, 0.3724, 0.8093], ["O", 0.5695, 0.7668, 0.6157], ["O", 0.0354, 0.0632, 0.509], ["N", 0.5177, 0.5152, 0.6778], ["Sc", 0.8528, 0.8683, 0.5007], ["O", 0.6114, 0.3061, 0.6654], ["Sc", 0.5532, 0.7109, 0.7081], ["N", 0.2252, 0.2562, 0.6025], ["Sc", 0.6198, 0.601, 0.4312], ["Sc", 0.185, 0.0663, 0.4476], ["O", 0.088, 0.332, 0.8913], ["Sc", 0.3437, 0.7435, 0.782], ["Sc", 0.7078, 0.1416, 0.4458], ["O", 0.4308, 0.5233, 0.4757], ["O", 0.767, 0.812, 0.7193], ["O", 0.2165, 0.0017, 0.8466], ["Ta", 0.3479, 0.6193, 0.4369], ["Sc", 0.6405, 0.4174, 0.3118], ["N", 0.4931, 0.696, 0.3833], ["Sc", 0.7687, 0.3171, 0.7722], ["O", 0.7774, 0.8165, 0.4183], ["O", 0.6796, 0.2737, 0.3842], ["O", 0.775, 0.9278, 0.8213], ["Sc", 0.7543, 0.7482, 0.8043], ["Sc", 0.5299, 0.4345, 0.7653], ["O", 0.4708, 0.2412, 0.2925], ["O", 0.4717, 0.9171, 0.5805], ["Sc", 0.5128, 0.2856, 0.4491], ["H", 0.4896, 0.7504, 0.2319], ["H", 0.3434, 0.6109, 0.2248], ["H", 0.6155, 0.9859, 0.2815], ["H", 0.5009, 0.4239, 0.2238], ["H", 0.339, 0.5365, 0.8403], ["H", 0.1979, 0.0153, 0.8868], ["H", 0.096, 0.2527, 0.8955], ["H", 0.0039, 0.8257, 0.8491]]}, "structure_after_r2scan": {"lattice_angstrom": [[11.424, 0.0, 0.0], [-5.712, 9.894, 0.0], [0.0, 0.0, 22.685]], "sites_fractional": [["W", 0.175, 0.6067, 0.062], ["Se", 0.8418, 0.2723, 0.9886], ["Se", 0.8402, 0.2722, 0.1363], ["W", 0.3416, 0.9404, 0.0613], ["Se", 0.0081, 0.6066, 0.9885], ["Se", 0.0075, 0.6052, 0.1361], ["W", 0.1748, 0.1066, 0.0633], ["Se", 0.8423, 0.774, 0.9881], ["Se", 0.8393, 0.771, 0.1363], ["W", 0.3411, 0.4395, 0.0617], ["Se", 0.0082, 0.1053, 0.99], ["Se", 0.0068, 0.1053, 0.1366], ["W", 0.5077, 0.7738, 0.0606], ["Se", 0.1736, 0.439, 0.9887], ["Se", 0.1751, 0.4401, 0.136], ["W", 0.5081, 0.2727, 0.0612], ["Se", 0.1725, 0.9392, 0.9896], ["Se", 0.1752, 0.9392, 0.1364], ["W", 0.6761, 0.6059, 0.0606], ["Se", 0.3398, 0.272, 0.9882], ["Se", 0.3431, 0.2743, 0.1358], ["W", 0.8404, 0.9384, 0.0625], ["Se", 0.5076, 0.6058, 0.9871], ["Se", 0.5108, 0.6077, 0.1328], ["W", 0.6741, 0.1066, 0.0619], ["Se", 0.34, 0.7727, 0.9873], ["Se", 0.3419, 0.7754, 0.1344], ["W", 0.8416, 0.4384, 0.0617], ["Se", 0.5078, 0.1064, 0.9871], ["Se", 0.5075, 0.1067, 0.1354], ["W", 0.0066, 0.7722, 0.0628], ["Se", 0.6758, 0.4386, 0.9872], ["Se", 0.6761, 0.4392, 0.1342], ["W", 0.0073, 0.2727, 0.0627], ["Se", 0.6757, 0.9408, 0.9878], ["Se", 0.6732, 0.9392, 0.1355], ["O", 0.8371, 0.1784, 0.7549], ["Sc", 0.1098, 0.5779, 0.6924], ["Sc", 0.1604, 0.4505, 0.3104], ["O", 0.4296, 0.2697, 0.8153], ["Sc", 0.5077, 0.1102, 0.3348], ["Sc", 0.0999, 0.7646, 0.4486], ["Sc", 0.2461, 0.9713, 0.5854], ["Sc", 0.2942, 0.4461, 0.6749], ["Sc", 0.3338, 0.2687, 0.3368], ["Sc", 0.4621, 0.0062, 0.678], ["O", 0.7014, 0.1266, 0.6267], ["O", 0.862, 0.9363, 0.3132], ["O", 0.3646, 0.1389, 0.3963], ["O", 0.8235, 0.4454, 0.2842], ["O", 0.5038, 0.4069, 0.5638], ["O", 0.5734, 0.4984, 0.2481], ["O", 0.3317, 0.3067, 0.7171], ["O", 0.2174, 0.4792, 0.3965], ["Sc", 0.4325, 0.9292, 0.4822], ["O", 0.1622, 0.4013, 0.5048], ["O", 0.8138, 0.4321, 0.5761], ["O", 0.2649, 0.8579, 0.6488], ["O", 0.0827, 0.976, 0.6143], ["O", 0.0116, 0.7844, 0.284], ["Sc", 0.9333, 0.0546, 0.7616], ["O", 0.3441, 0.939, 0.3039], ["N", 0.1607, 0.714, 0.7658], ["N", 0.856, 0.1309, 0.3821], ["O", 0.7895, 0.6608, 0.6146], ["O", 0.5505, 0.9958, 0.4056], ["O", 0.0009, 0.2583, 0.2811], ["O", 0.7096, 0.4872, 0.4606], ["O", 0.269, 0.5498, 0.8224], ["Ta", 0.0424, 0.1311, 0.5939], ["Sc", 0.8659, 0.4615, 0.4247], ["Sc", 0.6898, 0.9182, 0.3715], ["Sc", 0.9999, 0.6078, 0.3026], ["O", 0.2572, 0.9406, 0.4963], ["O", 0.3338, 0.6416, 0.6936], ["O", 0.9263, 0.7631, 0.8405], ["O", 0.968, 0.7103, 0.6992], ["N", 0.5308, 0.8993, 0.726], ["Sc", 0.4294, 0.0868, 0.8259], ["O", 0.585, 0.9, 0.2988], ["Sc", 0.3749, 0.786, 0.3208], ["Sc", 0.3484, 0.7141, 0.6022], ["O", 0.2826, 0.7585, 0.4126], ["O", 0.5023, 0.4191, 0.3827], ["O", 0.377, 0.7356, 0.5099], ["Ta", 0.3139, 0.3876, 0.5345], ["Sc", 0.0406, 0.3133, 0.4307], ["O", 0.4186, 0.1277, 0.6106], ["O", 0.3286, 0.2567, 0.4849], ["Sc", 0.7815, 0.5192, 0.6748], ["O", 0.9981, 0.5809, 0.4907], ["Sc", 0.8262, 0.2724, 0.3118], ["O", 0.1247, 0.1977, 0.3935], ["O", 0.0981, 0.207, 0.7976], ["Sc", 0.5018, 0.5833, 0.3073], ["O", 0.0617, 0.9754, 0.7414], ["Sc", 0.6438, 0.0067, 0.7996], ["N", 0.4233, 0.6775, 0.2528], ["O", 0.888, 0.317, 0.4757], ["Ta", 0.6637, 0.9636, 0.5858], ["Sc", 0.9111, 0.8403, 0.663], ["N", 0.7412, 0.5084, 0.767], ["O", 0.1405, 0.5827, 0.6038], ["O", 0.6785, 0.9895, 0.5041], ["Sc", 0.4368, 0.3056, 0.6448], ["O", 0.9526, 0.6465, 0.384], ["O", 0.97, 0.7936, 0.5017], ["Ta", 0.9914, 0.1168, 0.3286], ["O", 0.5744, 0.1767, 0.499], ["O", 0.1531, 0.1088, 0.2955], ["Sc", 0.9169, 0.2592, 0.6763], ["O", 0.9847, 0.4207, 0.3654], ["Sc", 0.6386, 0.2536, 0.5858], ["O", 0.1065, 0.3986, 0.7107], ["Sc", 0.9525, 0.6261, 0.792], ["O", 0.452, 0.9148, 0.8379], ["Sc", 0.9988, 0.4409, 0.5503], ["O", 0.8972, 0.4286, 0.6925], ["Sc", 0.164, 0.8735, 0.7241], ["O", 0.656, 0.1404, 0.2811], ["O", 0.3653, 0.5397, 0.5896], ["O", 0.9458, 0.453, 0.8142], ["O", 0.3526, 0.0404, 0.7414], ["O", 0.5589, 0.6377, 0.792], ["O", 0.3162, 0.4207, 0.2998], ["O", 0.7008, 0.6267, 0.341], ["O", 0.8297, 0.9493, 0.5854], ["O", 0.967, 0.1041, 0.6729], ["O", 0.7007, 0.688, 0.5154], ["O", 0.9726, 0.2576, 0.588], ["O", 0.6253, 0.1728, 0.8099], ["O", 0.1821, 0.6284, 0.2933], ["Sc", 0.1763, 0.9492, 0.3077], ["Sc", 0.5823, 0.6044, 0.5929], ["Sc", 0.8865, 0.7834, 0.3523], ["O", 0.0912, 0.9158, 0.3914], ["Sc", 0.8298, 0.6051, 0.5321], ["Sc", 0.2375, 0.1596, 0.7783], ["Sc", 0.0748, 0.3754, 0.811], ["O", 0.5729, 0.78, 0.6161], ["O", 0.0397, 0.0771, 0.5094], ["N", 0.5246, 0.5287, 0.6779], ["Sc", 0.8577, 0.8815, 0.5016], ["O", 0.6174, 0.3217, 0.666], ["Sc", 0.5586, 0.7267, 0.7087], ["N", 0.2295, 0.2699, 0.6035], ["Sc", 0.6249, 0.6133, 0.4325], ["Sc", 0.1893, 0.0782, 0.4489], ["O", 0.9934, 0.2837, 0.8848], ["Sc", 0.3478, 0.7507, 0.786], ["Sc", 0.7135, 0.1545, 0.4465], ["O", 0.4385, 0.5394, 0.4775], ["O", 0.7722, 0.8236, 0.7206], ["O", 0.2208, 0.0137, 0.8457], ["Ta", 0.3522, 0.6314, 0.4376], ["Sc", 0.647, 0.4265, 0.3131], ["N", 0.4976, 0.7061, 0.3834], ["Sc", 0.7745, 0.3353, 0.7735], ["O", 0.7821, 0.8273, 0.4188], ["O", 0.6864, 0.286, 0.3847], ["O", 0.7801, 0.9407, 0.822], ["Sc", 0.7545, 0.7599, 0.8055], ["Sc", 0.5322, 0.449, 0.7667], ["O", 0.4767, 0.2504, 0.2939], ["O", 0.4745, 0.9291, 0.5812], ["Sc", 0.5158, 0.2977, 0.4504], ["H", 0.4973, 0.7552, 0.2296], ["H", 0.3512, 0.6144, 0.2241], ["H", 0.6189, 0.9936, 0.2817], ["H", 0.5047, 0.4246, 0.2254], ["H", 0.3392, 0.5416, 0.8424], ["H", 0.1984, 0.0247, 0.8855], ["H", 0.0051, 0.2083, 0.8946], ["H", 0.0093, 0.8481, 0.8477]]}, "definitions": "The barrier for holes is the channel's valence edge less the insulator's, and that for electrons is the insulator's conduction edge less the channel's. By our own rule, the glass's valence edge passes over one filled level for every 20 anions, which in oxides usually puts it 0.2 to 0.7 eV under the highest, and with nitrogen can put it further. Its conduction edge passes over up to as many empty levels that are spread over fewer than ten atoms.", "run_times": ["r²SCAN and HSE06 on the channel in our DFT code, 2 runs (3 to 12 atoms): 24 to 45 s each on 16 vCPUs (AMD EPYC, Intel Xeon).", "melt, quench and vibrations of the glass with PET-MAD, 6 runs (106 atoms): 2,129 to 2,845 s each on 4 vCPUs (AMD EPYC).", "r²SCAN relaxation of the glass in our DFT code, 6 runs (106 atoms): 129 to 452 s each on 16 vCPUs (AMD EPYC).", "levels of the glass in our DFT code, once with HSE06 and twice with dielectric-dependent PBE0, 6 runs (106 atoms): 219 to 296 s each on 16 vCPUs (AMD EPYC).", "melt and quench of the film with PET-MAD, 16 runs (138 atoms): 1,621 to 3,573 s each on 4 vCPUs (AMD EPYC).", "relaxation of the sheet on the film with PET-MAD and D3, 16 runs (174 atoms): 411 to 830 s each on 4 vCPUs (AMD EPYC).", "r²SCAN+rVV10 relaxation of the stack in our DFT code, 16 runs (174 atoms): 95 to 420 s each on 16 vCPUs (AMD EPYC, Intel Xeon)."]}